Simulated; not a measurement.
{"formula": "Ca2CuAs2", "space_group": "C2/m", "property": "orbital make-up of the electronic states", "method": {"name": "r²SCAN, with Löwdin's projections of the states", "program": "our DFT code", "known_error": "In our tests on 61 crystals, our DFT code and VASP agreed within 0.05 eV on a centre and 1 point on a share nine times in ten, but another choice of orbitals often changes a share by 10 to 60% of itself, and typically moves a centre by 0.1 eV, or by 0.3 for an early metal's d and 0.7 for a metal's p."}, "notes": ["Our DFT code projects the states on free atoms' orbitals, made orthogonal by Löwdin's method, and our own script averages over energy, so counts and shares are approximate.", "A shell's centre is the mean energy of the middle 80% of its filled states, over all its element's atoms, and its marks are the means around their 10% and 90% points. Its count includes its share of the bonds, so a formally empty shell has one too.", "Energies are from the Fermi level, and states are counted down to −12 eV, or −17 for As 4s and As 4p. A shell may have gaps between its marks, so its centre is a mean and needn't be a level. Weight in a distant band can pull a mark far out, and the centre too.", "Densities of states are of both spins, and are converged to about 5%, except beside narrow peaks and in dips. Those at the Fermi level are averaged over about 0.1 eV, so beside a steep edge they take in its tail.", "The rest of the states lies in shells that aren't named, such as most elements' outer s, or in no orbital, as between the atoms. Most metals' empty p shells aren't projected on, so their neighbours' counts and shares take in part of that weight.", "The empty d shell of Ca is projected on for the shares, and not for the counts.", "The d shell of Ca is wide enough to take in part of the neighbours' states, so its weight at the Fermi level can be too high."], "structure": {"cell": {"a": 10.995, "b": 4.134, "c": 10.449, "beta": 111.52}, "sites": [["Ca", "4i", 0.0875, 0, 0.4072], ["Ca", "4i", 0.3065, 0, 0.8518], ["Cu", "4i", 0.4206, 0, 0.1803], ["As", "4i", 0.0506, 0, 0.9107], ["As", "4i", 0.3378, 0, 0.3593]], "relaxed_in": "r²SCAN", "starting_structure": "a calculated one from the Alexandria database"}, "values": {"filled_shells": {"Cu 3d": {"electrons_per_atom": 9.8, "centre_eV": -3.86, "lower_mark_eV": -4.7, "upper_mark_eV": -2.6}, "As 4s": {"electrons_per_atom": 1.7, "centre_eV": -11.32, "lower_mark_eV": -13.3, "upper_mark_eV": -8.1}, "As 4p": {"electrons_per_atom": 4.6, "centre_eV": -3.2, "lower_mark_eV": -5.6, "upper_mark_eV": -1.3}}, "states_at_the_fermi_level_per_eV_per_atom": 0.066, "mean_states_per_eV_per_atom_in_ranges_from_the_fermi_level": {"−1.5 to 0 eV": 0.25, "−0.3 to 0 eV": 0.03, "0 to 0.3 eV": 0.23, "0 to 1.5 eV": 0.41}, "shares_at_the_fermi_level_percent": {"Ca 3d": 48, "As 4p": 25, "Cu 3d": 4, "As 4s": 1, "the rest": 22}, "states_at_the_fermi_level_per_eV_per_atom_of_its_element": {"Ca 3d": 0.08, "Cu 3d": 0.012, "As 4s": 0.002, "As 4p": 0.042}}, "ground_state": {"method": "r²SCAN", "program": "our DFT code", "energy_above_hull_meV_per_atom": 87, "magnetic_order": "none"}, "notes_on_the_results": {"notes": ["Within 1.5 eV of the Fermi level the density of states, per eV and atom and averaged over about 0.1 eV, is highest (0.71) at +0.75 eV. It stays above half of that from +0.38 to +1.08 eV. Within 1.5 eV of the Fermi level it is lowest (0.027) at −0.15 eV."]}, "run_times": {"this_property": ["Our DFT code, r²SCAN single point with density of states, 2 runs (10 atoms, 10×10×10 k-mesh, 18×18×18 k-mesh for the density of states): 2.0 to 4.1 min each on 16 vCPUs.", "Of these, the runs added for the analysis of the shells (methods run: r²SCAN) used 65 vCPU-minutes.", "Of these, the runs added for the analysis of the Fermi level (methods run: r²SCAN) used 32 vCPU-minutes.", "A calculation may also rest on runs that weren't added for it."]}}